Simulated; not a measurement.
{"formula": "Eu2IBr3", "space_group": "P6_3mc", "property": "magnetocrystalline anisotropy and orbital moments", "method": {"name": "r²SCAN with spin–orbit coupling, in the projected form, by second variation, and then self-consistently", "program": "dft", "known_error": "On insulators of Gd and Eu in our tests, the results that passed our checks missed the measured anisotropy by up to 0.4 meV for each such atom. r²SCAN has no unique form for spins that can tilt. On 60 random magnets with small cells, in the DFT code but with older PAW data and coarser k-meshes, the spin–orbit part in its multicollinear form, which we trust less, differed from the projected form's by a median of 21%, and had the other sign for 6."}, "notes": ["These values belong to the calculated collinear order, which may well not be the real one, and another order would have others.", "A half-filled f shell has next to no orbital moment, so its own anisotropy is small. In our tests on gadolinium and on compounds of it and of europium, the results that passed our checks missed the measured anisotropy by up to 0.4 meV for each such atom in insulators, in r²SCAN, and by up to 1.8 in metals, in PBEsol. Semilocal functionals put europium's filled f levels too high, so where they come near the Fermi level the miss can be larger. In our tests on its compounds they mostly came so near that no result passed them.", "The anisotropy is for 0 K, and includes the dipolar energy. We haven't tested the orbital moments against measurements.", "An element's sites are numbered as they come in the structure.", "The remaining notes are on the crystal's structure and ground state.", "r²SCAN can make the volume of a compound of divalent Eu 5% too small.", "r²SCAN puts europium's filled 4f states too high, so the real gap may be much wider than r²SCAN's.", "With spin–orbit coupling a gap in r²SCAN+rVV10 is usually too narrow, so it needn't be nearer the real one than the gap without.", "r²SCAN+rVV10 can choose the wrong magnetic order, or give one to a crystal that really has none."], "caution": "Some of these results are doubtful; see the notes after them.", "values": {"anisotropy_constant_MJ_per_m3": 0.026, "anisotropy_energy_meV_per_magnetic_atom": 0.018, "easy_axis": "c", "direction_is_clear_of_the_known_error": false, "spin_magnetisation_T": 0.73, "orbital_moments_μB": {"spins along c": {"Eu1": -0.005, "I": 0.004}, "spins along a": {"Eu1": -0.006, "I": 0.004}}}, "structure": {"cell": {"a": 4.516, "c": 25.201}, "sites": [["Eu", "2b", "1/3", "2/3", 0], ["Eu", "2b", "1/3", "2/3", 0.263], ["I", "2b", "1/3", "2/3", 0.5756], ["Br", "2a", 0, 0, 0.2022], ["Br", "2a", 0, 0, 0.4402], ["Br", "2b", "1/3", "2/3", 0.8248]], "relaxed_in": "r²SCAN+rVV10", "starting_structure": "a calculated one from the Open Quantum Materials Database"}, "ground_state": {"method": "r²SCAN+rVV10", "program": "dft", "energy_above_hull_meV_per_atom": 66, "magnetic_order": "ferromagnetic", "kind_of_order_is_decided_in_this_method": false}, "notes_on_the_results": {"notes": ["Spin–orbit coupling is added to the collinear state by second variation, and then self-consistently. In r²SCAN the spin moments within atomic spheres are Eu1 6.90, Eu2 6.90, I −0.03 μB. Without spin–orbit coupling, and on a rough k-mesh, the gap is about 1.2 eV. With the coupling, the narrowest in the self-consistent runs is 0.90 eV.", "The easy axis comes out as c. Spins at right angles to it, along a, cost 0.0182 meV per magnetic atom more, so K = 0.0262 MJ/m³, to within about 0.0003 from the k-points and their smearing. K is less than semilocal functionals can miss by for half-filled f shells, so which direction is easier isn't settled.", "In meV per magnetic atom, the energy along a less that along c is made of +0.106 from spin–orbit coupling in second variation, +0.002 from making it self-consistent and −0.090 from the dipolar fields between the atoms (without a sample's shape). Half the change in each element's spin–orbit energy is Eu +0.098, I +0.001, Br +0.008. That splits what two elements cause together equally between them, and would add up to the first part if second order were exact.", "Orbital moments are means over a site's atoms, projected on orthogonalised (Löwdin) atomic orbitals, in second variation, and positive where parallel to the atom's spin.", "The anisotropy field 2|K|/M would be 0.090 T and the hardness 0.25, but no field, magnetic hardness or energy product is given as a value, since K's sign isn't settled.", "The dipolar part is summed over the spin density of the run without spin–orbit coupling. It leaves out each atom's field on itself, taking an atom to be all the points that lie nearest to it.", "In its projected form, r²SCAN sees the spin density only along the direction that is being tested, so a tilt of the spins away from that direction has no exchange field.", "The finest k-mesh has 200 points, with a smearing of 0.05 eV. The directions are compared by their free energies at that smearing. The PAW data and the cutoff, of 429 eV, are the defaults of the DFT code.", "The remaining notes are on the crystal's structure and ground state.", "The magnetic order is undecided, since the lowest states are too close to rank with confidence.", "The gap depends on the order: in r²SCAN+rVV10 and on the same k-points, another state, with opposed spins and no net moment, has a gap that is 0.05 eV wider."]}, "run_times": {"this_property": ["r²SCAN single point (12 atoms, 25 k-points, spin-polarised): 13 s on 8 vCPUs (Intel Xeon).", "NumPy and SciPy, dipolar sum over the spin density: 8 s on 8 vCPUs (Intel Xeon).", "r²SCAN single point with force-theorem magnetic anisotropy, continued from the converged state, 2 runs (12 atoms, 25 k-points, spin-polarised): 22 s and 66 s (200-point k-mesh for the non-self-consistent bands) on 8 vCPUs (Intel Xeon).", "r²SCAN+SOC single point, 2 runs (12 atoms, 200 k-points, non-collinear): 64 s to 5.0 min each on 8 vCPUs (Intel Xeon).", "Together these used 63 vCPU-minutes."]}}